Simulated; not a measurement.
{"formula": "MgP6N12H4", "space_group": "Cmce", "property": "elastic stiffness", "method": {"name": "r²SCAN, from the stresses under strains of about 1% with the atoms relaxed, at 0 K", "program": "dft", "known_error": "In our tests of r²SCAN on semiconductors and insulators without moments, the bulk modulus was typically 6% from the measured one (167 crystals), and the shear modulus 4%, mostly too high (57)."}, "notes": ["The constants are the independent ones, in Voigt's notation, with x along a and y in the plane of a and b.", "The first three moduli are a polycrystal's, as Hill's means of Reuss's and Voigt's bounds, and they give the sound speeds and the Debye temperature. The hydrostatic bulk modulus is a single crystal's, in the limit of zero pressure. The minimum conductivity is Cahill's estimate of what vibrations alone would carry in the same solid fully disordered, at high temperature, and isn't the crystal's.", "An elastically stable crystal can still have unstable vibrations.", "The remaining notes are on the crystal's structure and ground state.", "The gap in r²SCAN is typically 20 to 30% too narrow, by our tests."], "structure": {"cell": {"a": 8.441, "b": 4.838, "c": 21.483}, "sites": [["Mg", "4a", 0, 0, 0], ["P", "8f", 0, 0.0965, 0.2889], ["P", "16g", 0.1646, 0.0041, 0.413], ["N", "8f", 0, 0.0772, 0.774], ["N", "8f", 0, 0.13, 0.4377], ["N", "16g", 0.1525, 0.0212, 0.3343], ["N", "16g", 0.1844, 0.1844, 0.0658], ["H", "16g", 0.2398, 0.0154, 0.1872]], "relaxed_in": "r²SCAN", "starting_structure": "a calculated one from the Materials Project"}, "values": {"bulk_modulus_GPa": 113, "shear_modulus_GPa": 89.3, "young_modulus_GPa": 212, "poisson_ratio": 0.19, "elastically_stable": true, "elastic_constants_GPa": {"C11": 251, "C12": 79.5, "C13": 33.0, "C22": 298, "C23": 26.8, "C33": 209, "C44": 73.6, "C55": 69.6, "C66": 107}, "density_g_per_cm3": 2.89, "hydrostatic_bulk_modulus_GPa": 110, "bulk_modulus_bounds_GPa": [110, 115], "shear_modulus_bounds_GPa": [87.3, 91.3], "universal_anisotropy_index": 0.27, "bulk_over_shear_modulus": 1.26, "young_moduli_along_x_y_z_GPa": [226, 271, 204], "linear_compressibilities_along_x_y_z_per_TPa": [2.74, 2.26, 4.06], "longitudinal_sound_speed_km_per_s": 8.95, "transverse_sound_speed_km_per_s": 5.56, "mean_sound_speed_km_per_s": 6.12, "debye_temperature_K": 860, "minimum_lattice_thermal_conductivity_W_per_m_K": 2.5}, "ground_state": {"method": "r²SCAN", "program": "dft", "energy_above_hull_meV_per_atom": 0, "magnetic_order": "none"}, "run_times": {"this_property": ["r²SCAN relaxation in a fixed cell for the elastic constants, 7 runs (46 atoms, 48 k-points): from 27 s to 49 s (both of those: 6 steps) on 16 vCPUs, summing to 3.8 min."]}}